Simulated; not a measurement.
{"formula": "Sr2CaGa2", "space_group": "R-3m", "property": "electric field gradients and quadrupole couplings", "method": {"name": "r²SCAN", "program": "dft", "known_error": "In our tests on 74 crystals, 83 quadrupole couplings of various elements lay typically 10% from the measured ones, and within 25% four times in five, though small ones can be far off."}, "notes": ["The gradients are for atoms at rest. Vzz is the tensor's principal value of largest size. A coupling is the size of eQVzz/h, for the isotope's tabulated quadrupole moment Q (Stone, IAEA, INDC(NDS)-0833, 2021)."], "caution": "Some of these results are doubtful; see the notes after them.", "structure": {"cell": {"a": 5.531, "c": 17.286}, "sites": [["Sr", "6c", 0, 0, 0.2325], ["Ca", "3a", 0, 0, 0], ["Ga", "6c", 0, 0, 0.4273]], "relaxed_in": "r²SCAN", "starting_structure": "a calculated one from the Alexandria database"}, "values": {"sites": {"Sr": {"Vzz_1e21_V_per_m2": 0.05, "asymmetry": 0.0, "isotope": "87Sr", "quadrupole_coupling_size_MHz": 0.338, "highest_NQR_line_MHz": 0.056}, "Ca": {"Vzz_1e21_V_per_m2": 0.08, "asymmetry": 0.0, "isotope": "43Ca", "quadrupole_coupling_size_MHz": 0.083, "highest_NQR_line_MHz": 0.018}, "Ga": {"Vzz_1e21_V_per_m2": -4.56, "asymmetry": 0.0, "Vzz_axis": "along c (towards a neighbouring Ga)", "isotope": "69Ga", "quadrupole_coupling_size_MHz": 18.8, "highest_NQR_line_MHz": 9.42}}}, "ground_state": {"method": "r²SCAN", "program": "dft", "energy_above_hull_meV_per_atom": 55, "magnetic_order": "none"}, "notes_on_the_results": {"notes": ["By Löwdin's projections, Ga's p orbital along the axis of Vzz holds 0.82 electrons, and the two across it 0.81 each on average. These counts move charge from anions to cations, so they compare only between sites with like neighbours, and to about 0.03 electron. In our tests an imbalance of under 0.2 electron followed the gradient poorly.", "At Sr and Ca, a coarser mesh of k-points may change the gradient by up to a quarter, or by 0.04 × 10²¹ V/m² where it is small."]}, "run_times": {"this_property": ["r²SCAN single point with electric field gradients (5 atoms, 2,700 k-points): 12 s on 16 vCPUs (AMD EPYC).", "r²SCAN single point with electric field gradients (5 atoms, 1,600 k-points): 22 s on 4 vCPUs (Intel Xeon).", "r²SCAN single point (5 atoms, 675 k-points): 12 s on 4 vCPUs (AMD EPYC).", "Together these used 5.5 vCPU-minutes."]}}